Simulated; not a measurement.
{"formula": "La3Sc", "space_group": "C2/m", "property": "electric field gradients and quadrupole couplings", "method": {"name": "r²SCAN", "program": "dft", "known_error": "In our tests on 74 crystals, none a known magnet or with a U, 83 quadrupole couplings lay typically 10% from the measured ones, but small ones can be far off, and in four salts with nearly degenerate d orbitals Fe's Mössbauer splittings were mostly 1.6 to 3 times too large."}, "notes": ["The gradients are for atoms at rest. Vzz is the tensor's principal value of largest size. A coupling is the size of eQVzz/h, for the isotope's tabulated quadrupole moment Q (Stone, IAEA, INDC(NDS)-0833, 2021). A site's number counts its element's sites in the structure's order.", "The gradients are those of the magnetic state, whose order, uneven filling of the orbitals or slight distortion can give a site a gradient or an asymmetry that the structure's symmetry forbids. Where it makes a site's atoms differ, the largest is given. An NQR line leaves out the hyperfine field of that order, which would split it."], "caution": "Some of these results are doubtful; see the notes after them.", "values": {"sites": {"La1": {"Vzz_1e21_V_per_m2": -6.76, "asymmetry": 0.64, "isotope": "139La", "quadrupole_coupling_size_MHz": 33.7, "highest_NQR_line_MHz": 6.91}, "La2": {"Vzz_1e21_V_per_m2": -7.35, "asymmetry": 0.37, "isotope": "139La", "quadrupole_coupling_size_MHz": 36.6, "highest_NQR_line_MHz": 7.74}, "Sc": {"Vzz_1e21_V_per_m2": 0.8, "asymmetry": 0.17, "Vzz_axis": "at 55° to its shortest bond (to La)", "isotope": "45Sc", "quadrupole_coupling_size_MHz": 4.26, "highest_NQR_line_MHz": 0.91}}}, "structure": {"cell": {"a": 12.074, "b": 3.638, "c": 6.223, "beta": 100.08}, "sites": [["La", "2a", 0, 0, 0], ["La", "4i", 0.2446, 0, 0.7344], ["Sc", "2d", 0, 0.5, 0.5]], "relaxed_in": "r²SCAN", "starting_structure": "a calculated one from the Alexandria database"}, "ground_state": {"method": "r²SCAN", "program": "dft", "energy_above_hull_meV_per_atom": 47, "magnetic_order": "antiferromagnetic"}, "notes_on_the_results": {"notes": ["At La1 and La2, a coarser mesh of k-points may change the gradient by up to a quarter, or by 0.04 × 10²¹ V/m² where it is small.", "The remaining notes are on the crystal's structure and ground state.", "Only some starts reach its moments, and DFT often gives such a metal moments that the real one lacks, so this one's may not be real."]}, "run_times": {"this_property": ["r²SCAN single point with electric field gradients, 2 runs (8 atoms, spin-polarised): 2.1 min (735 k-points) and 4.4 min (1,701 k-points) on 16 vCPUs (Intel Xeon)."]}}